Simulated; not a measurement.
{"material": "amorphous Ta₄₆Ti₄₄Ni₁₀", "nominal_atomic_percent": {"Ni": 10.0, "Ta": 46.0, "Ti": 44.0}, "how_its_cells_were_made": "The learned potential PET-MAD-S 1.6 cooled 6 melts of about 100 atoms (starting temperature 2000 to 2300 K) at 16 to 53 K/ps, with its pressure corrected to DFT's, to 45% of their starting temperature, and then to 300 K in a few ps. VASP, in r²SCAN at one k-point, without spin, then relaxed each glass's atoms and volume at 0 K. So fast a quench leaves more disorder than a real glass has, and the composition may really crystallise or unmix.", "cell": "Number 3 of 6. One cell's values scatter about the glass's.", "atoms_in_the_cell": {"Ni": 10, "Ta": 46, "Ti": 44}, "structure": {"method": "A learned potential's quench, relaxed in r²SCAN by VASP.", "cubic_cell_side_angstrom": 11.962, "positions_angstrom": {"Ni": [[9.95, 8.82, 7.2], [10.73, 1.01, 5.3], [11.61, 9.87, 8.71], [0.89, 6.48, 10.78], [2.59, 4.11, 4.23], [9.53, 8.98, 9.74], [3.86, 11.3, 4.02], [1.71, 10.32, 2.78], [11.64, 10.58, 6.24], [6.91, 5.51, 9.32]], "Ta": [[7.67, 4.27, 6.79], [8.88, 9.55, 2.89], [2.24, 1.67, 7.49], [2.13, 8.63, 9.62], [9.82, 6.29, 6.37], [1.16, 7.44, 3.35], [4.21, 1.77, 9.42], [2.4, 11.18, 10.92], [4.08, 3.39, 2.13], [9.77, 1.94, 9.19], [8.6, 0.48, 3.7], [10.2, 3.81, 5.01], [5.31, 4.52, 4.87], [11.57, 0.71, 7.63], [6.5, 8.98, 1.19], [5.61, 2.34, 6.82], [3.55, 6.42, 10.55], [6.65, 11.95, 5.64], [4.42, 9.11, 11.46], [0.67, 0.07, 0.95], [4.81, 4.68, 8.24], [2.32, 3.92, 9.85], [5.63, 1.22, 2.79], [6.94, 2.86, 9.37], [2.3, 5.08, 0.62], [3.14, 1.77, 0.07], [3.41, 6.75, 5.54], [6.75, 0.26, 8.52], [11.0, 11.62, 10.57], [11.74, 8.82, 11.02], [7.06, 9.76, 10.19], [4.15, 11.59, 6.58], [0.45, 4.38, 3.01], [4.43, 10.58, 9.06], [2.01, 6.12, 8.13], [0.74, 8.26, 6.93], [3.88, 8.7, 2.79], [10.97, 8.7, 4.76], [6.51, 4.62, 2.04], [9.95, 11.75, 1.3], [11.43, 9.15, 1.78], [11.25, 6.83, 8.78], [0.82, 1.72, 10.06], [6.25, 6.69, 6.48], [10.51, 6.44, 3.56], [6.01, 7.19, 3.57]], "Ti": [[3.72, 11.24, 1.54], [0.64, 2.93, 0.68], [2.21, 9.54, 5.01], [2.03, 1.52, 2.8], [4.99, 4.25, 11.19], [1.58, 0.11, 5.36], [1.77, 10.95, 8.01], [5.26, 7.69, 8.93], [9.21, 10.77, 5.66], [3.41, 8.74, 7.3], [8.23, 7.41, 8.43], [9.09, 9.28, 0.15], [11.42, 11.26, 3.64], [11.68, 6.41, 1.01], [6.05, 2.15, 0.13], [2.82, 4.09, 6.52], [8.07, 8.28, 5.22], [5.12, 9.07, 5.4], [8.23, 0.4, 10.89], [9.59, 6.62, 10.99], [6.87, 7.01, 11.18], [8.39, 6.88, 1.66], [11.08, 1.91, 2.88], [9.76, 4.37, 1.94], [8.74, 1.67, 6.7], [4.84, 6.68, 0.97], [7.43, 2.8, 4.44], [0.75, 2.59, 5.25], [8.02, 4.35, 11.56], [7.28, 11.58, 1.28], [6.76, 9.59, 7.46], [9.27, 11.02, 8.39], [2.07, 8.3, 0.66], [7.97, 5.49, 4.27], [3.41, 5.92, 2.99], [8.12, 2.29, 1.76], [5.31, 11.78, 11.28], [6.16, 10.41, 3.5], [0.56, 5.65, 5.58], [11.49, 4.43, 10.53], [10.13, 2.27, 11.78], [9.31, 4.76, 8.89], [3.73, 1.88, 4.88], [11.75, 3.74, 7.7]]}}, "density": {"method": "The volume that VASP's r²SCAN gave after the learned potential's quench.", "known_error": "Against 31 measured amorphous metals it was 3% high on average, and its root-mean-square error in a change was 9%.", "g_per_cm3": 10.7}, "resistivity": {"method": "Calculated by the Kubo–Greenwood formula, in r²SCAN without spin, by our plane-wave PAW DFT code, at 500 eV on a shifted 3×3×3 mesh. The formula's delta function is broadened to a half-width of 0.1 eV at 1/e of its height. The conductivity is averaged over the axes. The structure is VASP's relaxed one, with no thermal motion, so the temperature enters only by the Fermi function. Spin–orbit coupling, localisation beyond the cell, and a real sample's impurities, voids and surfaces are left out.", "known_error": "It narrowly missed our bar on 93 measured amorphous metals with under 40% of Mn, Fe and Co. It was about 10% low on average, and the root-mean-square error of the logarithm was 26% (32% among films), against 53% for one constant. By a split made afterwards, the 71 that are based on transition metals give 21% against 28%, with 83% of clearly different pairs in the right order, where our bar is 85%. All ten that measure over 300 µΩ cm came out at 0.4 to 0.7 of that. Only one of the 93 held nitrogen, and none was a boride or phosphide of an early transition metal.", "at_300_k_microohm_cm": 159.0, "at_other_broadenings_microohm_cm": {"0.05 eV": 160.0, "0.2 eV": 157.0, "0.4 eV": 147.0}, "notes_on_the_results": {"cautions": ["Among the checked alloys that were calculated at 100 to 200 µΩ cm, one constant did as well as this method (22%), so a small difference from another such alloy may not be real."]}}, "density_of_states": {"method": "Our sums over the same levels, in r²SCAN without spin, by our plane-wave PAW DFT code, each broadened by exp(−x²/s²) with s = 0.15 eV, and counting both spins.", "known_error": "It wasn't checked against measurements. A measured Sommerfeld coefficient is larger than the bare one, by the electrons' coupling to vibrations and spins.", "at_the_fermi_level_per_ev_and_atom": 1.0}, "run_times": ["r²SCAN ground state and Kubo–Greenwood sums in our DFT code (100 atoms): 356 s on 16 vCPUs (AMD EPYC)."]}